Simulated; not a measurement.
{"fragment": "Ir(CH2CHCH2)(CO)3", "formula": "IrC6H5O3", "covered_by": "O*, 12 in the cell, or 7.4 a nm²", "face": "Ir(111)", "about": "Part of a network of reactions for the thermal atomic layer deposition of Ir on itself. The slab was cut from the crystal at rev-vdW-DF2's lattice (a = 3.859 Å), and is 11.1 Å thick, with its lowest 67% of atoms held. In rev-vdW-DF2's tests of this slab with Cl, CO and an adatom, a finer k-mesh than the energies' moved an energy of adsorption by up to 0.02 eV (1.0%), a wider cell (where the site was the same) by 0.05 eV (2.3%), and more held layers by 0.06 eV (2.9%), where the percentages are of those energies' mean size.", "method": "Plane-wave PAW DFT in our DFT code. rev-vdW-DF2 made the structures and vibrations, from starts that learned potentials proposed, and r²SCAN+rVV10, optB88-vdW and RPBE are single points on those structures. optB88-vdW is close kin to rev-vdW-DF2, so their agreement shows little. RPBE has no dispersion, so it binds large fragments too weakly, to the slab and to each other. A star marks what is adsorbed. Energies are electronic, with no zero-point energy unless they say so. PET-MAD ran with D3 dispersion. The slab is Ir150, with its lowest 100 atoms held, in a cell of 1.61 nm² by 30 Å, with a dipole correction. Its k-mesh is 2×2 shifted for structures and 3×3 shifted for energies, which are extrapolated from a Gaussian smearing of 0.2 eV. Each energy had a search for lower electronic states. rev-vdW-DF2's also tested for a magnet, and the other methods have spin only where it found one. In a bond or a structure the slab's atoms are marked (s) and the layer's (l), and z is from the slab's highest atom under the layer alone. Atoms count as bonded within 1.22 times the sum of their covalent radii plus 0.1 Å, and hollows of different stacking aren't told apart. Wavenumbers are with the slab held still, so by the reduced mass the stretch of a bond to one of its atoms is too low, by up to about half where that atom is much the lighter. The layer is held still too, so the stretch of a heavy atom's bond to one of its light atoms can be several times too low. The layer's copies are spectators, and whatever the equation names is added to them. Every structure has that same count, which stay whole on the slab but are arranged anew, and its energy is taken against the layer alone, as its own search arranged it, which needn't be the lowest way. What is added can squeeze the spectators into the rest of a small cell, which can cost more than on a wide face at this coverage. Only a metal atom that is added, bare or in a complex, may bond to spectators, and not if one of its ligands is their like. Any other bond to one counts as another species, and so as another step. Whether such a layer would form, or last at a process's temperature, isn't tested here.", "the_layer_alone_in_rev-vdW-DF2": {"copies_by_their_bonds": {"O to 3 Ir": 12}}, "known_errors": ["Against 9 binding energies of H, O and small molecules on Ru, Rh and Ir, derived from measurements, the mean absolute error was 0.33 eV (29% of the mean size) in rev-vdW-DF2, 0.49 (43%) in r²SCAN+rVV10, 0.33 (29%) in optB88-vdW and 0.29 (25%) in RPBE. In rev-vdW-DF2, all of them were too strong. RPBE's error is mostly that of NH₃ and two alkanes, which it binds too weakly or not at all. In rev-vdW-DF2, 7 differences between them of over 0.2 eV (0.61 on average) were 25% off, and 100% had the right sign. So rev-vdW-DF2 missed our pass mark (0.2 eV and 25%, with differences under 50% off and 85% right in sign). Trends between faces are barely tested. No measured case had a halogen, a precursor or a large ligand, or was on Mo or a compound.", "In all 26 whole reactions that were checked against tabulated enthalpies (of metal halides, carbonyls and RuO₄), all four methods put the way from the gaseous precursor to the film too far uphill, by a mean 1.6 to 1.9 eV a molecule (47% to 57% of the mean size). Their spread doesn't show this error, and how it's shared among the steps is unknown.", "That check is of clean faces. Among spectators only two values were checked, water's binding among O on Ru and CO's barrier to burning among O on Rh (with 0.44 of a layer, against the measured 0.5), and the mean absolute error was 0.18 eV (20% of the mean size) in rev-vdW-DF2, 0.33 (37%) in r²SCAN+rVV10, 0.18 (21%) in optB88-vdW and 0.27 (30%) in RPBE. These are too few for a pass.", "A lower arrangement may exist. A fragment that is no step's reactant has seldom had such a start.", "Of 161 random states and tops on covered faces, a search twice as long from another seed found one lower by over 0.1 eV for 29 (18%), by 1.12 eV at most, and only a higher one for 25. It found one for 1 of the 2 that had none.", "In 14 random cases with no spin in the narrower cells, VASP's r²SCAN+rVV10 gave the saddles' heights over their two ends within 0.008 eV of this program's on average (1.0% of their mean size), and 0.04 eV at worst."], "search": "The learned potential PET-MAD relaxed 56 starts, and then 32 changes to the lowest. The starts brought the free molecule down onto the layer or into a hole in it, or took its poses from the clean face, so a lower form may lie behind a barrier. One more had DFT's state on the clean face, held while the spectators settled. Another learned potential relaxed the lowest again. DFT relaxed 6 of the proposed structures. The given state is from one that was taken from the path of a step.", "reaction": "Ir(CH2CHCH2)(CO)3(g) → Ir(CH2CHCH2)(CO)3*", "its_energy_eV": {"covered": {"rev-vdW-DF2": -2.58, "r²SCAN+rVV10": -3.23, "optB88-vdW": -2.45, "RPBE": -0.19, "range": "3.04 eV, 144% of their mean size (0.78 eV without RPBE)", "signs": "agree"}, "clean": {"rev-vdW-DF2": -3.91, "r²SCAN+rVV10": -4.57, "optB88-vdW": -3.78, "RPBE": -1.8}}, "rise_from_the_clean_face_eV": {"rev-vdW-DF2": 1.34, "r²SCAN+rVV10": 1.34, "optB88-vdW": 1.34, "RPBE": 1.61, "range": "0.27 eV, 19% of their mean size (0.00 eV without RPBE)", "signs": "agree"}, "entrance": "PET-MAD pressed the molecule through the layer onto the slab and lifted it off in several ways, and DFT relaxed only the highest point of the lowest one or two, with the height of its centre held and springs that keep its bonds from stretching far, which can raise it. A point whose layer then moved by over 0.8 Å is passed over, so the easiest way in may be lower. It lay 4.0 Å from the slab, and at -0.37 eV against the free molecule in rev-vdW-DF2. So no clear barrier over the gas was seen, but the potential may hide one further in.", "in_rev-vdW-DF2": {"bonded": "Ir to 3 Ir; C to 1 Ir (×2); C to 3 Ir", "bonded_on_the_clean_face": "Ir to 3 Ir; C to 1 Ir (×2); C to 3 Ir", "bonds_to_the_slab_Å": {"Ir1–Ir(s)": [2.69, 2.81, 2.82], "C10–Ir(s)": [1.98], "C12–Ir(s)": [2.05], "C14–Ir(s)": [2.03, 2.08, 2.11]}, "own_bonds_Å": {"Ir1–C2": 2.27, "Ir1–C5": 2.2, "C2–C5": 1.41, "Ir1–C7": 2.2, "C5–C7": 1.43, "Ir1–C10": 2.15, "C10–O11": 1.17, "Ir1–C12": 1.96, "C12–O13": 1.19, "Ir1–O15": 2.36, "C14–O15": 1.23}, "bader_charge_e": -0.17, "bader_charges_e": {"Ir1": 0.58, "C2": -0.09, "C5": -0.05, "C7": -0.1, "C10": 0.85, "O11": -1.06, "C12": 0.82, "O13": -1.08, "C14": 0.59, "O15": -1.06}, "work_function_eV": {"the_layer_alone": 6.26, "with_it": 5.61}, "wavenumbers_cm-1": "58 68 77 79 107 136 141 156 200 219 229 269 304 345 370 386 400 435 445 447 463 484 511 528 593 801 817 910 968 981 1013 1017 1201 1230 1395 1455 1493 1504 1777 1844 3032 3053 3088 3121 3149", "to_the_nearest_spectators_Å": ["O13–O(l) 2.90", "C14–O(l) 3.11", "C14–O(l) 3.12"], "structure_Å": "Ir1 0.00 0.00 2.27; C2 -0.46 0.33 4.47; H3 -0.15 1.28 4.90; H4 -1.53 0.11 4.50; C5 0.50 -0.69 4.30; H6 1.54 -0.48 4.55; C7 0.20 -1.82 3.48; H8 1.03 -2.48 3.20; H9 -0.78 -2.29 3.51; C10 -0.26 2.13 2.13; O11 -0.35 2.96 2.95; C12 -1.88 -0.50 2.04; O13 -2.78 -0.79 2.76; C14 2.52 0.30 1.28; O15 2.32 0.36 2.49; Ir(s) 1.16 -0.55 -0.10; Ir(s) -0.23 1.87 0.17; Ir(s) -1.60 -0.50 0.01; Ir(s) 3.87 -0.45 -0.03; Ir(s) 2.51 1.87 -0.08; O(l) -4.36 1.11 1.23; O(l) 2.53 3.41 1.27; O(l) 5.23 -1.26 1.27"}, "doubts": ["Some of these results are doubtful; see the notes after them."], "notes_on_the_results": {"doubts": ["Ir(CH2CHCH2)(CO)3* has a ligand that touches its Ir only by another atom than the usual C, which is 2.72 Å away.", "In rev-vdW-DF2 2 of 6 starts of Ir(CH2CHCH2)(CO)3* didn't stay as they were. The lowest of those became Ir(CH2CHCH2)(CO)2* + CO*, 0.44 eV above the given state, which may be short-lived.", "Ir(CH2CHCH2)(CO)3* on the clean face has a ligand that touches its Ir only by another atom than the usual C, which is 2.81 Å away.", "Ir(CH2CHCH2)(CO)3* on the clean face is 0.35 eV higher in rev-vdW-DF2 in the lowest pose found with no bond past the usual limit.", "In rev-vdW-DF2 2 of 6 starts of Ir(CH2CHCH2)(CO)3* on the clean face didn't stay as they were. The lowest of those became Ir(CH2CHCH2)(CO)2* + CO*, 0.31 eV below the given state, which may be short-lived.", "On PET-MAD 58 of 112 starts of Ir(CH2CHCH2)(CO)3* on the clean face broke up, so it may split as it lands. Its state is only the lowest that stayed whole."]}, "run_times": ["a search for a fragment's layers with the learned potential PET-MAD (179 atoms): 2,130 s on 16 vCPUs (AMD EPYC).", "anneals by molecular dynamics, and relaxations with a learned potential, and not DFT (162 atoms): 146 s on one shared H100.", "relaxations with a learned potential, and not DFT, 2 runs (162 to 177 atoms): 1 s each on one shared H100.", "rev-vdW-DF2 relaxation of a slab in our DFT code, 10 runs (162 to 177 atoms): 179 to 3,570 s each on 16 vCPUs (AMD EPYC, Intel Xeon).", "a run of our DFT code that needed more memory, 5 runs (162 to 177 atoms): 199 to 470 s each on 16 vCPUs (AMD EPYC, Intel Xeon).", "rev-vdW-DF2 single point on a slab in our DFT code, with a search for lower electronic states, 5 runs (162 to 177 atoms): 723 to 1,369 s each on 32 vCPUs (AMD EPYC, Intel Xeon).", "a search for a fragment's poses with the learned potential PET-MAD (165 atoms): 4,742 s on 16 vCPUs (AMD EPYC).", "a search for a fragment's poses among spectators with the learned potential PET-MAD (177 atoms): 2,349 s on 16 vCPUs (Intel Xeon).", "a search for spectators' places around a held fragment with the learned potential PET-MAD (177 atoms): 154 s on 16 vCPUs (AMD EPYC).", "r²SCAN+rVV10 single point on a slab in our DFT code, with a search for lower electronic states, 4 runs (162 to 177 atoms): 582 to 1,270 s each on 16 vCPUs (AMD EPYC, Intel Xeon).", "optB88-vdW single point on a slab in our DFT code, with a search for lower electronic states, 4 runs (162 to 177 atoms): 267 to 564 s each on 16 vCPUs (AMD EPYC, Intel Xeon).", "RPBE single point on a slab in our DFT code, with a search for lower electronic states, 4 runs (162 to 177 atoms): 201 to 264 s each on 16 vCPUs (AMD EPYC, Intel Xeon).", "rev-vdW-DF2 single point on a slab in our DFT code, with a search for lower electronic states, 2 runs (162 atoms): 91 to 308 s each on 16 vCPUs (AMD EPYC, Intel Xeon).", "rev-vdW-DF2 force constants of an adsorbate by finite differences in our DFT code, 3 runs (177 atoms): 1,918 to 2,267 s each on 16 vCPUs (AMD EPYC, Intel Xeon).", "rev-vdW-DF2 relaxation with a molecule's height held in our DFT code, with the learned potential PET-MAD choosing the steps, 2 runs (177 atoms): 861 to 1,062 s each on 16 vCPUs (AMD EPYC)."]}